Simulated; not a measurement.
{"formula": "CaScCr2O8", "space_group": "I-4m2", "property": "plasma frequency and Fermi velocity", "method": {"name": "r²SCAN+U (U = 1 eV on Cr)", "program": "The DFT code and BoltzTraP2 26.3.1", "known_error": "In our tests on 28 metals, its plasma frequencies missed the measured ones by 13% in the median and were mostly too high, most of all in the magnets Fe and FeSn, at 1.7 and 2.6 times the measured."}, "notes": ["BoltzTraP2 interpolated the bands from 349 irreducible k-points. The sums over the Fermi surface are at 300 K, without spin–orbit coupling. The plasma frequency is Drude's, unscreened. All electrons are taken to have one mean free path λ, which isn't calculated. Correlations that make electrons heavier are left out.", "These figures depend on the U, and this method can leave a real Mott insulator metallic.", "These are the figures of the magnetic order that is given, and can change much with that order.", "The remaining notes are on the crystal's structure and ground state.", "r²SCAN+U can choose the wrong magnetic order, or give one to a crystal that really has none."], "caution": "The crystal's structure or ground state is in some doubt; see the notes after the results.", "structure": {"cell": {"a": 6.96, "c": 6.132}, "sites": [["Ca", "2a", 0, 0, 0], ["Sc", "2c", 0, 0.5, 0.25], ["Cr", "2b", 0, 0, 0.5], ["Cr", "2d", 0, 0.5, 0.75], ["O", "8i", 0.1971, 0, 0.6639], ["O", "8i", 0.3197, 0, 0.0796]], "relaxed_in": "r²SCAN+U (U = 1 eV on Cr)", "starting_structure": "a calculated one from the Alexandria database"}, "values": {"plasma_frequency_eV": 0.55, "rms_fermi_velocity_1e5_m_per_s": 1.0, "resistivity_times_mean_free_path_1e-16_ohm_m2": 279, "lowest_plasma_frequency_eV": 0.53, "highest_plasma_frequency_eV": 0.58, "resistivity_times_mean_free_path_along_best_axis_1e-16_ohm_m2": 188, "resistivity_times_mean_free_path_along_worst_axis_1e-16_ohm_m2": 369, "spin_polarisation_of_current_percent": 100}, "ground_state": {"method": "r²SCAN+U", "program": "dft", "energy_above_hull_meV_per_atom": 75, "magnetic_order": "ferromagnetic", "kind_of_order_is_decided_in_this_method": false}, "notes_on_the_results": {"notes": ["The plasma frequency is 0.53 eV in the ab plane and 0.58 along c, with a root mean square of 0.55.", "The resistivity times λ is 369 × 10⁻¹⁶ Ω m² in the ab plane and 188 along c, with a harmonic mean of 279.", "The mean plasma frequency is 0.55 eV for the majority spin and 0.00 eV for the minority spin, which add in squares. In these sums the two spins have 0.14 and 0.00 states per eV and atom. With one relaxation time, the current's spin polarisation is 100%, in favour of the majority spin.", "The remaining notes are on the crystal's structure and ground state.", "The magnetic order is undecided, since the lowest states are too close to rank with confidence.", "The Cr ions lie on a symmetry axis and, by a rough count from the net moment, may have their d level partly filled. Uniform strains that split it led to no clearly lower state, but no run started from a Jahn–Teller distortion that alternates from ion to ion. So r²SCAN+U could have missed a gap that needs such a distortion, or an order of the orbitals or charges.", "The ground state's Fermi level lies about 0.2 eV above a gap of about 1.7 eV, with 1 electron between them for every 12 atoms.", "The crystal comes out as a metal with its U, which suits insulators: a U favours moments, and an order of charges or orbitals that would open a gap can be missed."]}, "run_times": {"this_property": ["r²SCAN+U single point with band energies, 5 runs (12 atoms, 576 k-points, spin-polarised): from 19 s (bands at 59 k-points) to 46 s (bands at 320 k-points) on 16 vCPUs, summing to 3.0 min.", "BoltzTraP2, band interpolation and Boltzmann transport, 3 runs (12 atoms, 4 bands): from 3 s (59 irreducible k-points) to 4 s (349 irreducible k-points) on 4 vCPUs (AMD EPYC), summing to 10 s.", "Together these used 49 vCPU-minutes."]}}